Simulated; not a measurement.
{"formula": "PaPtCu", "space_group": "P6_3/mmc", "property": "Bader charges", "method": {"name": "r²SCAN, with Bader's analysis of the density", "program": "our DFT code", "known_error": "In our tests on over 100 crystals, our DFT code's and VASP's mean charges of an element differed by 0.01 e in the median, and by about 0.3 e at most, in perchlorates, where our DFT code's match a calculation with all the electrons."}, "notes": ["A Bader charge is not an oxidation state: in a salt it's usually smaller, and in an alloy it also counts how the atoms share the space.", "Our own script averages the atoms' charges, and gives any maximum of the density on a bond between two like atoms of a non-metal or metalloid to those atoms.", "Electrons between the atoms, as in an electride, count as an atom's unless the density has a maximum there.", "The values leave out spin–orbit coupling.", "The remaining notes are on the crystal's structure and ground state.", "Few compounds of Pa have been made, so a missing competing phase is likelier than usual.", "DFT can miss strong correlation in the 5f bands of protactinium, so the real states at the Fermi level may be quite different."], "values": {"mean_charges_e": {"Pa": 1.64, "Pt": -1.42, "Cu": -0.22}, "mean_basin_volumes_Å3": {"Pa": 19.2, "Pt": 22.1, "Cu": 13.3}}, "structure": {"cell": {"a": 4.448, "c": 6.375}, "sites": [["Pa", "2a", 0, 0, 0], ["Pt", "2c", "1/3", "2/3", 0.25], ["Cu", "2d", "1/3", "2/3", 0.75]], "relaxed_in": "r²SCAN", "starting_structure": "a calculated one from the Open Quantum Materials Database"}, "ground_state": {"method": "r²SCAN", "program": "our DFT code", "energy_above_hull_meV_per_atom": 2, "magnetic_order": "none"}, "run_times": {"this_property": ["Our DFT code, r²SCAN single point with Bader charges (6 atoms, 968 k-points): 41 s on 4 vCPUs (Intel Xeon)."]}}